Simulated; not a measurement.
{"formula": "RbVF4·2H2O", "space_group": "C2/c", "property": "magnetic ground state among collinear orders", "method": {"name": "r²SCAN+U (U = 1 eV on V)", "program": "dft", "known_error": "On oxides and halides with a U in our tests, it told rightly whether a magnet has a net moment or is an antiferromagnet in 158 of 184, missed measured ordered moments by 0.3 μB on average, and gave an order to 10 of 11 that really have none. Its competing phases and elements may have used one too. Put on one zero, their energies agreed within 0.13 meV per atom in nine of ten, but about one magnetic run in fifty ended in another state."}, "notes": ["The moments are spins alone, and a site's is that within a sphere whose radius is about 0.4 of its atom's shortest bond.", "In our tests on five chlorides and bromides, the gap in r²SCAN with a U was up to 1.5 eV too narrow. We have tested no fluoride, whose gap may be several eV too narrow."], "caution": "Some of these results are doubtful; see the notes after them.", "structure": {"cell": {"a": 11.961, "b": 6.289, "c": 9.123, "beta": 124.83}, "sites": [["Rb", "4e", 0, 0.2208, 0.25], ["V", "4c", 0.25, 0.25, 0], ["O", "8f", 0.1291, 0.3667, 0.7402], ["H", "8f", 0.0483, 0.2819, 0.6523], ["H", "8f", 0.177, 0.4063, 0.6846], ["F", "8f", 0.0905, 0.1613, 0.9846], ["F", "8f", 0.2388, 0.4733, 0.5787]], "relaxed_in": "r²SCAN+U (U = 1 eV on V)", "starting_structure": "a calculated one from the Materials Project"}, "values": {"magnetic_order": "ferromagnetic", "kind_of_order_is_decided_in_this_method": false, "net_moment_μB_per_formula_unit": 2.0, "magnetisation_T": 0.17, "site_moments_μB": {"V": 1.52}, "list_of_orders": [{"order": "spins opposed in all of the V–V pairs at 5.04 Å, none at 5.54 Å and all at 6.76 Å", "energy_meV_per_magnetic_atom": -0.2}, {"order": "spins opposed in all of the V–V pairs at 5.04 Å, half at 5.54 Å and half at 6.76 Å", "energy_meV_per_magnetic_atom": 0.0}, {"order": "parallel spins", "energy_meV_per_magnetic_atom": 0}, {"order": "spins opposed in half of the V–V pairs at 5.04 Å, half at 5.54 Å and all at 6.76 Å", "energy_meV_per_magnetic_atom": 0.0}]}, "ground_state": {"method": "r²SCAN+U", "program": "dft", "energy_above_hull_meV_per_atom": 0}, "notes_on_the_results": {"notes": ["By their coarse meshes of k-points, the list's energies can be several meV off.", "The lowest orders that were compared lie within 1 meV per magnetic atom of each other, so in this method the crystal would order only below about 10 K, if at all, unless other pairs of spins couple more strongly.", "The magnetic order is undecided, since the lowest states are too close to rank with confidence. One of them has opposed spins and no net moment, and the values are for another.", "No state is clearly lower than this one, of those found from nine collinear starts. The list's distances and energies, per V, are from rougher runs with fewer k-points, on the structure relaxed from parallel spins. With the full k-points, and relaxed only where that promised a gain, the best other state lies 0.2 meV per V lower. That is so slight that parallel spins are shown by convention. The list leaves out further states, from 0.0 up.", "The electrons with a U may settle in several states, and this is the lowest that a search found in this cell."]}}